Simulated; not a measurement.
{"formula": "BaYZn3GaO7", "space_group": "P6_3mc", "property": "phonon spectrum", "method": {"name": "harmonic phonons by finite displacements in r²SCAN", "program": "Our DFT code for the forces and phonopy 4.13 for the interpolation, with our own scripts for the force constants and sums", "known_error": "In our tests of r²SCAN, 11 of 136 crystals with a measured structure had an imaginary mode, and in 7 crystals whose lowest mode was at 20i to 73i cm⁻¹, VASP's lay within 9 cm⁻¹ of it."}, "notes": ["The force constants are from frozen waves at 4 distinct wavevectors, on a superlattice that is at least 12 Å across.", "The LO–TO splitting is from Born charges and ε∞ found by perturbation theory in our DFT code with r²SCAN.", "The zone's boundary is listed only where a wave doubles the cell.", "The dispersion's lines are in the reciprocal axes of the conventional cell, and run from Γ up to the wave that doubles the primitive cell. A point with * is interpolated, which is least sure for the lowest branches, and can make a real mode imaginary. At ζ = 0 the longitudinal modes have their shift for that direction.", "A negative frequency is an imaginary one.", "The remaining notes are on the crystal's structure and ground state.", "The gap in r²SCAN is typically 20 to 30% too narrow, by our tests."], "caution": "Some of these results are doubtful; see the notes after them.", "values": {"has_imaginary_modes": true, "most_imaginary_frequency_cm-1": -70, "most_imaginary_at": "M", "highest_frequency_cm-1": 685, "optical_frequencies_at_gamma_cm-1": [-63, 22, 22, 28, 37, 37, 70, 70, 72, 80, 80, 88, 89, 89, 109, 109, 116, 119, 119, 127, 137, 145, 145, 155, 155, 176, 177, 186, 186, 204, 209, 209, 230, 230, 232, 246, 262, 262, 269, 275, 277, 277, 281, 281, 324, 417, 417, 426, 426, 448, 448, 448, 451, 451, 502, 502, 506, 506, 520, 520, 539, 565, 565, 574, 574, 580, 585, 611, 611, 619, 619, 620, 648, 676, 685], "frequencies_at_zone_boundary_cm-1": {"M": [-70, 16, 48, 54, 61, 63, 66, 70, 88, 91, 95, 103, 104, 108, 109, 116, 118, 123, 131, 131, 133, 140, 152, 155, 159, 168, 168, 175, 175, 175, 178, 191, 192, 197, 203, 214, 219, 229, 235, 238, 249, 252, 258, 269, 273, 284, 321, 348, 419, 427, 433, 449, 450, 450, 452, 463, 483, 494, 501, 505, 536, 537, 544, 551, 557, 560, 565, 574, 586, 599, 607, 612, 613, 620, 666, 667, 674, 681], "A": [-42, -42, 23, 23, 23, 23, 57, 57, 57, 57, 72, 72, 86, 86, 86, 86, 115, 115, 119, 119, 119, 119, 122, 122, 138, 138, 138, 138, 161, 161, 204, 204, 204, 204, 239, 239, 242, 242, 242, 242, 268, 268, 281, 281, 281, 281, 315, 315, 422, 422, 422, 422, 449, 449, 449, 449, 504, 504, 504, 504, 520, 520, 549, 549, 569, 569, 569, 569, 586, 586, 615, 615, 615, 615, 645, 645, 682, 682], "L": [-38, -38, 54, 54, 55, 55, 67, 67, 81, 81, 93, 93, 104, 104, 107, 107, 124, 124, 142, 142, 145, 145, 154, 154, 164, 164, 164, 164, 180, 180, 187, 187, 190, 190, 201, 201, 223, 223, 233, 233, 257, 257, 264, 264, 279, 279, 334, 334, 426, 426, 436, 436, 451, 451, 456, 456, 490, 490, 503, 503, 537, 537, 546, 546, 562, 562, 565, 565, 595, 595, 613, 613, 614, 614, 666, 666, 677, 677]}, "dispersion_cm-1": {"(ζ, 0, 0)": {"ζ = 0": [-63, 0, 0, 0, 22, 22, 28, 37, 59, 71, 71, 72, 80, 88, 89, 89, 90, 109, 109, 116, 119, 122, 127, 137, 145, 147, 155, 155, 176, 177, 186, 186, 204, 209, 210, 230, 232, 246, 262, 262, 266, 269, 275, 277, 277, 281, 295, 324, 417, 417, 426, 440, 448, 448, 448, 451, 479, 502, 502, 506, 520, 520, 539, 540, 565, 565, 574, 580, 585, 589, 611, 619, 619, 620, 648, 667, 676, 685], "ζ = 1/4*": [-60, -29, 37, 40, 50, 52, 61, 63, 73, 78, 84, 88, 90, 100, 105, 108, 113, 116, 120, 125, 130, 131, 136, 139, 141, 148, 158, 160, 172, 176, 176, 188, 202, 212, 219, 222, 228, 236, 242, 253, 253, 265, 267, 269, 276, 281, 309, 339, 418, 422, 430, 447, 448, 449, 450, 454, 479, 497, 502, 506, 526, 527, 541, 547, 561, 563, 571, 577, 584, 593, 610, 615, 617, 619, 656, 668, 676, 683], "ζ = 1/2": [-70, 16, 48, 54, 61, 63, 66, 70, 88, 91, 95, 103, 104, 108, 109, 116, 118, 123, 131, 131, 133, 140, 152, 155, 159, 168, 168, 175, 175, 175, 178, 191, 192, 197, 203, 214, 219, 229, 235, 238, 249, 252, 258, 269, 273, 284, 321, 348, 419, 427, 433, 449, 450, 450, 452, 463, 483, 494, 501, 505, 536, 537, 544, 551, 557, 560, 565, 574, 586, 599, 607, 612, 613, 620, 666, 667, 674, 681]}, "(ζ, ζ, 0)": {"ζ = 0": [-63, 0, 0, 0, 22, 22, 28, 37, 59, 71, 71, 72, 80, 88, 89, 89, 90, 109, 109, 116, 119, 122, 127, 137, 145, 147, 155, 155, 176, 177, 186, 186, 204, 209, 210, 230, 232, 246, 262, 262, 266, 269, 275, 277, 277, 281, 295, 324, 417, 417, 426, 440, 448, 448, 448, 451, 479, 502, 502, 506, 520, 520, 539, 540, 565, 565, 574, 580, 585, 589, 611, 619, 619, 620, 648, 667, 676, 685], "ζ = 1/3*": [-70, 47, 56, 56, 59, 64, 64, 91, 95, 95, 103, 103, 114, 114, 115, 119, 121, 122, 122, 130, 141, 141, 150, 150, 162, 162, 164, 168, 177, 177, 188, 188, 193, 205, 205, 216, 216, 216, 234, 240, 254, 254, 258, 259, 270, 270, 339, 339, 424, 424, 446, 446, 450, 459, 459, 459, 473, 473, 511, 512, 547, 547, 548, 548, 552, 552, 558, 573, 591, 591, 606, 614, 614, 619, 671, 672, 672, 673], "ζ = 1/2": [-70, 16, 48, 54, 61, 63, 66, 70, 88, 91, 95, 103, 104, 108, 109, 116, 118, 123, 131, 131, 133, 140, 152, 155, 159, 168, 168, 175, 175, 175, 178, 191, 192, 197, 203, 214, 219, 229, 235, 238, 249, 252, 258, 269, 273, 284, 321, 348, 419, 427, 433, 449, 450, 450, 452, 463, 483, 494, 501, 505, 536, 537, 544, 551, 557, 560, 565, 574, 586, 599, 607, 612, 613, 620, 666, 667, 674, 681]}, "(0, 0, ζ)": {"ζ = 0": [-63, 0, 0, 0, 22, 22, 28, 37, 37, 71, 71, 72, 80, 80, 89, 89, 106, 109, 109, 116, 119, 119, 127, 137, 145, 145, 155, 155, 176, 178, 186, 186, 204, 209, 209, 230, 230, 243, 262, 262, 269, 275, 277, 277, 281, 281, 305, 324, 417, 417, 426, 426, 448, 448, 451, 451, 502, 502, 506, 506, 520, 520, 539, 558, 565, 565, 574, 574, 585, 587, 611, 611, 619, 619, 641, 648, 680, 685], "ζ = 1/4*": [-58, -3, 18, 18, 23, 23, 42, 42, 44, 68, 68, 74, 83, 83, 86, 86, 105, 114, 114, 118, 119, 119, 126, 136, 142, 142, 147, 147, 159, 172, 194, 194, 209, 209, 221, 232, 232, 244, 255, 255, 267, 273, 279, 279, 281, 281, 308, 321, 418, 418, 425, 425, 448, 448, 450, 450, 503, 503, 505, 505, 520, 520, 542, 556, 566, 566, 573, 573, 585, 586, 612, 612, 618, 618, 642, 647, 680, 684], "ζ = 1/2": [-42, -42, 23, 23, 23, 23, 57, 57, 57, 57, 72, 72, 86, 86, 86, 86, 115, 115, 119, 119, 119, 119, 122, 122, 138, 138, 138, 138, 161, 161, 204, 204, 204, 204, 239, 239, 242, 242, 242, 242, 268, 268, 281, 281, 281, 281, 315, 315, 422, 422, 422, 422, 449, 449, 449, 449, 504, 504, 504, 504, 520, 520, 549, 549, 569, 569, 569, 569, 586, 586, 615, 615, 615, 615, 645, 645, 682, 682]}}, "density_of_states": {"bin_width_cm-1": 40, "percent_of_modes": [1, 8, 11, 12, 8, 8, 8, 1, 2, 0, 4, 7, 5, 6, 7, 5, 4, 1], "percent_imaginary": 2.0}, "mean_frequency_cm-1": null, "zero_point_energy_meV_per_atom": null, "vibrational_entropy_J_per_K_mol_atoms": null, "isochoric_heat_capacity_J_per_K_mol_atoms": null}, "structure": {"cell": {"a": 6.336, "c": 10.304}, "sites": [["Ba", "2b", "1/3", "2/3", 0], ["Y", "2b", "1/3", "2/3", 0.3488], ["Zn", "6c", 0.1708, 0.8292, 0.6643], ["Ga", "2a", 0, 0, 0.4137], ["O", "2a", 0, 0, 0.2326], ["O", "6c", 0.1588, 0.8412, 0.4719], ["O", "6c", 0.4929, 0.5071, 0.2144]], "relaxed_in": "r²SCAN", "starting_structure": "a calculated one from the Materials Project"}, "ground_state": {"method": "r²SCAN", "program": "our DFT code", "energy_above_hull_meV_per_atom": 0, "magnetic_order": "none"}, "notes_on_the_results": {"notes": ["There are imaginary modes at 4 of the 4 wavevectors that were calculated. The lowest calculated mode is 70i cm⁻¹ at M. It has 94% of its kinetic energy on O. O moves furthest. So the crystal would distort at 0 K, unless zero-point motion prevents it. Heat can make such a structure stable, which harmonic phonons can't show.", "The optical frequencies at Γ are without the shift of the longitudinal modes, which takes none above the highest.", "The sums over the modes don't count as values, since they need every mode to be real. With every imaginary mode, which is 2.0% of all, taken as a real one of the same size, the sums over the zone give a mean frequency of 306 cm⁻¹, a zero-point energy of 56.9 meV per atom, and at 298 K an entropy of 25.1 and a heat capacity of 20.1 J/(K·mol of atoms). The lowest gap in the spectrum runs from 284 to 295 cm⁻¹."]}, "run_times": {"this_property": ["Our DFT code, r²SCAN single point (26 atoms, 144 k-points): 65 s on 4 vCPUs (AMD EPYC).", "Our DFT code, r²SCAN single point, 76 runs: from 30 s (26 atoms, 144 k-points) to 2.3 min (52 atoms, 72 k-points) on 16 vCPUs (AMD EPYC), summing to 85 min.", "Our DFT code, r²SCAN DFPT permittivity and Born charges with their ground state (26 atoms, 75 k-points, further k-points of its own for the field's response): 30 s on 16 vCPUs (AMD EPYC).", "phonopy, phonon spectrum and thermal properties from given force constants (26 atoms): 8 s on 4 vCPUs (AMD EPYC).", "phonopy, phonon density of states from given force constants (26 atoms): 4 s on 4 vCPUs (AMD EPYC).", "phonopy, phonon dispersion from given force constants (26 atoms): 3 s on 4 vCPUs (AMD EPYC).", "Together these used 23 vCPU-hours."]}}